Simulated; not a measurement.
{"series": "ZrO2 with 1 X on cation sites, 1 Ga on cation sites and 1 anion vacancy, in a cell of 32 formula units, stress-free", "what_changes": "the element X", "about": "These values are gathered from the members' own records, and the series may have further members that aren't given here. A pair of members is compared in the methods that have both. The methods disagree on it if two put it in opposite orders, each by more than any stated margin, and it's otherwise too close to tell if one is within that margin. Signs are counted likewise. A percentage is null where the mean size is within the margin. Agreement between methods doesn't show that they're right.", "quantities": [{"quantity": "the monoclinic (P2₁/c) phase's energy over the polar phase's, in meV per formula unit", "methods_and_checks": ["DFT, from structures that the learned potential PET-MAD proposed. Each semilocal functional has its own relaxations, and any other method is a single point on those of r²SCAN+rVV10. The nearest checks against measurements follow, for r²SCAN+rVV10. The tetragonal phase's energy over the monoclinic's at 0 K, against the heats of that change in hot HfO2 and ZrO2: 28% too high on 2 values (mark 30%); the change is 98% off. This missed our marks. Whether the dopants with which one lab found a high remanent polarisation (Y, La, Sr, Ba, Nd, Sm and Er) favour polar over monoclinic HfO2, at 6.25%, more than those with a low one (Al, Ga, In, Mg, Co and Ni): 42 of 42 pairs go the right way. This met our marks. The order within either group wasn't tested. Which way HfO2's phases move with more Y, Sr, Ba, Mg or Ce, against experiment: 5 of 6 go the right way. This met our marks. The wrong one is Mg's."], "members": [{"member": "La", "r²SCAN+rVV10": -16.3, "r²SCAN": -33.3, "PBEsol": -34.2, "LDA": -19.9, "HSE06": -47.2}, {"member": "Al", "r²SCAN+rVV10": -30.7, "r²SCAN": -46.8, "PBEsol": -49.2, "LDA": -34.9, "HSE06": -61.6}, {"member": "Y", "r²SCAN+rVV10": -27.9, "r²SCAN": -44.0, "PBEsol": -45.8, "LDA": -31.7, "HSE06": -56.8}, {"member": "Gd", "r²SCAN+rVV10": -26.2, "r²SCAN": -42.2, "PBEsol": -44.3, "LDA": -30.1, "HSE06": -54.5}], "agreement": {"margin": 2.0, "all methods": {"on_each_member's_sign": {"agree": 4, "disagree": 0}, "on_each_pair's_order": {"agree": 5, "disagree": 0, "too_close_to_tell": 1}}, "r²SCAN against r²SCAN+rVV10": {"on_each_member's_sign": {"agree": 4, "disagree": 0}, "on_each_pair's_order": {"agree": 5, "disagree": 0, "too_close_to_tell": 1}, "mean_difference": -16.3, "mean_absolute_difference_as_percent_of_the_mean_size": 64.5, "mean_absolute_difference_in_changes_between_members_as_percent_of_their_mean_size": 6.7}, "PBEsol against r²SCAN+rVV10": {"on_each_member's_sign": {"agree": 4, "disagree": 0}, "on_each_pair's_order": {"agree": 5, "disagree": 0, "too_close_to_tell": 1}, "mean_difference": -18.1, "mean_absolute_difference_as_percent_of_the_mean_size": 71.6, "mean_absolute_difference_in_changes_between_members_as_percent_of_their_mean_size": 4.5}, "LDA against r²SCAN+rVV10": {"on_each_member's_sign": {"agree": 4, "disagree": 0}, "on_each_pair's_order": {"agree": 5, "disagree": 0, "too_close_to_tell": 1}, "mean_difference": -3.88, "mean_absolute_difference_as_percent_of_the_mean_size": 15.3, "mean_absolute_difference_in_changes_between_members_as_percent_of_their_mean_size": 4.2}, "HSE06 against r²SCAN+rVV10": {"on_each_member's_sign": {"agree": 4, "disagree": 0}, "on_each_pair's_order": {"agree": 5, "disagree": 0, "too_close_to_tell": 1}, "mean_difference": -29.8, "mean_absolute_difference_as_percent_of_the_mean_size": 117.7, "mean_absolute_difference_in_changes_between_members_as_percent_of_their_mean_size": 21.8}}}, {"quantity": "the tetragonal (P4₂/nmc) phase's energy over the polar phase's, in meV per formula unit", "methods_and_checks": ["DFT, from structures that the learned potential PET-MAD proposed. Each semilocal functional has its own relaxations, and any other method is a single point on those of r²SCAN+rVV10. The nearest checks against measurements follow, for r²SCAN+rVV10. The tetragonal phase's energy over the monoclinic's at 0 K, against the heats of that change in hot HfO2 and ZrO2: 28% too high on 2 values (mark 30%); the change is 98% off. This missed our marks. Whether the dopants with which one lab found a high remanent polarisation (Y, La, Sr, Ba, Nd, Sm and Er) favour polar over monoclinic HfO2, at 6.25%, more than those with a low one (Al, Ga, In, Mg, Co and Ni): 42 of 42 pairs go the right way. This met our marks. The order within either group wasn't tested. Which way HfO2's phases move with more Y, Sr, Ba, Mg or Ce, against experiment: 5 of 6 go the right way. This met our marks. The wrong one is Mg's."], "members": [{"member": "La", "r²SCAN+rVV10": -10.9, "r²SCAN": -9.1, "PBEsol": -12.1, "LDA": -27.5, "HSE06": -11.1}, {"member": "Al", "r²SCAN+rVV10": -6.2, "r²SCAN": -2.3, "PBEsol": -5.1, "LDA": -20.0, "HSE06": -0.7}, {"member": "Y", "r²SCAN+rVV10": -7.0, "r²SCAN": -2.1, "PBEsol": -5.4, "LDA": -22.1, "HSE06": -0.3}, {"member": "Gd", "r²SCAN+rVV10": -8.8, "r²SCAN": -4.0, "PBEsol": -7.0, "LDA": -23.3, "HSE06": -2.3}], "agreement": {"margin": 2.0, "all methods": {"on_each_member's_sign": {"agree": 2, "disagree": 0, "too_close_to_tell": 2}, "on_each_pair's_order": {"agree": 3, "disagree": 0, "too_close_to_tell": 3}}, "r²SCAN against r²SCAN+rVV10": {"on_each_member's_sign": {"agree": 4, "disagree": 0}, "on_each_pair's_order": {"agree": 3, "disagree": 0, "too_close_to_tell": 3}, "mean_difference": 3.85, "mean_absolute_difference_as_percent_of_the_mean_size": 46.8, "mean_absolute_difference_in_changes_between_members_as_percent_of_their_mean_size": 64.2}, "PBEsol against r²SCAN+rVV10": {"on_each_member's_sign": {"agree": 4, "disagree": 0}, "on_each_pair's_order": {"agree": 3, "disagree": 0, "too_close_to_tell": 3}, "mean_difference": 0.825, "mean_absolute_difference_as_percent_of_the_mean_size": 17.3, "mean_absolute_difference_in_changes_between_members_as_percent_of_their_mean_size": 59.7}, "LDA against r²SCAN+rVV10": {"on_each_member's_sign": {"agree": 4, "disagree": 0}, "on_each_pair's_order": {"agree": 4, "disagree": 0, "too_close_to_tell": 2}, "mean_difference": -15.0, "mean_absolute_difference_as_percent_of_the_mean_size": 182.4, "mean_absolute_difference_in_changes_between_members_as_percent_of_their_mean_size": 56.6}, "HSE06 against r²SCAN+rVV10": {"on_each_member's_sign": {"agree": 2, "disagree": 0, "too_close_to_tell": 2}, "on_each_pair's_order": {"agree": 3, "disagree": 0, "too_close_to_tell": 3}, "mean_difference": 4.62, "mean_absolute_difference_as_percent_of_the_mean_size": 57.4, "mean_absolute_difference_in_changes_between_members_as_percent_of_their_mean_size": 136.5}}}, {"quantity": "the polar phase's gap, in eV", "methods_and_checks": ["DFT, from structures that the learned potential PET-MAD proposed. Each semilocal functional has its own relaxations, and any other method is a single point on those of r²SCAN+rVV10. The gap counts a defect's level. The nearest checks against measurements follow. The HSE06 gap, against a film of Hf0.5Zr0.5O2: 6% too high on 1 value (mark 10%). This met our marks."], "members": [{"member": "La", "r²SCAN+rVV10": 3.93, "r²SCAN": 3.94, "PBEsol": 3.45, "LDA": 3.45, "HSE06": 5.01}, {"member": "Al", "r²SCAN+rVV10": 4.02, "r²SCAN": 4.04, "PBEsol": 3.57, "LDA": 3.59, "HSE06": 5.14}, {"member": "Y", "r²SCAN+rVV10": 3.98, "r²SCAN": 4.01, "PBEsol": 3.54, "LDA": 3.55, "HSE06": 5.09}, {"member": "Gd", "r²SCAN+rVV10": 4.01, "r²SCAN": 4.02, "PBEsol": 3.55, "LDA": 3.58, "HSE06": 5.11}], "agreement": {"margin": 0.03, "all methods": {"on_each_member's_sign": {"agree": 4, "disagree": 0}, "on_each_pair's_order": {"agree": 3, "disagree": 0, "too_close_to_tell": 3}}, "r²SCAN against r²SCAN+rVV10": {"on_each_member's_sign": {"agree": 4, "disagree": 0}, "on_each_pair's_order": {"agree": 3, "disagree": 0, "too_close_to_tell": 3}, "mean_difference": 0.0175, "mean_absolute_difference_as_percent_of_the_mean_size": 0.4, "mean_absolute_difference_in_changes_between_members_as_percent_of_their_mean_size": 23.3}, "PBEsol against r²SCAN+rVV10": {"on_each_member's_sign": {"agree": 4, "disagree": 0}, "on_each_pair's_order": {"agree": 3, "disagree": 0, "too_close_to_tell": 3}, "mean_difference": -0.457, "mean_absolute_difference_as_percent_of_the_mean_size": 11.5, "mean_absolute_difference_in_changes_between_members_as_percent_of_their_mean_size": 43.3}, "LDA against r²SCAN+rVV10": {"on_each_member's_sign": {"agree": 4, "disagree": 0}, "on_each_pair's_order": {"agree": 4, "disagree": 0, "too_close_to_tell": 2}, "mean_difference": -0.442, "mean_absolute_difference_as_percent_of_the_mean_size": 11.1, "mean_absolute_difference_in_changes_between_members_as_percent_of_their_mean_size": 50.0}, "HSE06 against r²SCAN+rVV10": {"on_each_member's_sign": {"agree": 4, "disagree": 0}, "on_each_pair's_order": {"agree": 4, "disagree": 0, "too_close_to_tell": 2}, "mean_difference": 1.1, "mean_absolute_difference_as_percent_of_the_mean_size": 27.7, "mean_absolute_difference_in_changes_between_members_as_percent_of_their_mean_size": 43.3}}}, {"quantity": "the barrier to uniform reversal by the tetragonal structure, in meV per formula unit", "methods_and_checks": ["DFT, from structures that the learned potential PET-MAD proposed. Each semilocal functional has its own relaxations, and any other method is a single point on those of r²SCAN+rVV10. A barrier is its top over the starting state, so it leaves out the larger climb from any lower structure on the way. Barriers have no measured values. The nearest checks against measurements follow, for r²SCAN+rVV10. The steepest slope of a uniform reversal's energy against its polarisation, on the route where it's least, against the coercive fields along c of (111) HfO2 films with Ce, Y or Zr: 7.7 times as large on 5 values (mark 50%). This missed our marks. Films switch by nuclei and moving walls."], "members": [{"member": "La", "r²SCAN+rVV10": 26.9, "r²SCAN": 22.5, "PBEsol": 23.7, "LDA": 24.9, "HSE06": 19.1}, {"member": "Al", "note": "No value, as the reversed state relaxed to a structure nearer to the tetragonal phase."}, {"member": "Y", "note": "Its own record lists a doubt. In PBEsol the band by the tetragonal structure settled on another way than in r²SCAN+rVV10, so its top (25.7 meV per formula unit) isn't counted as this route's barrier. In LDA the band by the tetragonal structure settled on another way than in r²SCAN+rVV10, so its top (22.2 meV per formula unit) isn't counted as this route's barrier.", "r²SCAN+rVV10": 23.9, "r²SCAN": 23.7, "HSE06": 23.9}, {"member": "Gd", "note": "Its own record lists a doubt. In PBEsol the band by the tetragonal structure settled on another way than in r²SCAN+rVV10, so its top (23.9 meV per formula unit) isn't counted as this route's barrier. In LDA the band by the tetragonal structure settled on another way than in r²SCAN+rVV10, so its top (20.2 meV per formula unit) isn't counted as this route's barrier.", "r²SCAN+rVV10": 21.7, "r²SCAN": 21.5, "HSE06": 21.7}], "agreement": {"margin": 2.0, "all methods": {"on_each_member's_sign": {"agree": 3, "disagree": 0}, "on_each_pair's_order": {"agree": 1, "disagree": 2}}, "r²SCAN against r²SCAN+rVV10": {"on_each_member's_sign": {"agree": 3, "disagree": 0}, "on_each_pair's_order": {"agree": 1, "disagree": 0, "too_close_to_tell": 2}, "mean_difference": -1.6, "mean_absolute_difference_as_percent_of_the_mean_size": 6.6, "mean_absolute_difference_in_changes_between_members_as_percent_of_their_mean_size": 80.8}, "HSE06 against r²SCAN+rVV10": {"on_each_member's_sign": {"agree": 3, "disagree": 0}, "on_each_pair's_order": {"agree": 1, "disagree": 2}, "mean_difference": -2.6, "mean_absolute_difference_as_percent_of_the_mean_size": 10.8, "mean_absolute_difference_in_changes_between_members_as_percent_of_their_mean_size": 150.0}}}, {"quantity": "the barrier to uniform reversal across the cation planes, in meV per formula unit", "methods_and_checks": ["DFT, from structures that the learned potential PET-MAD proposed. Each semilocal functional has its own relaxations, and any other method is a single point on those of r²SCAN+rVV10. A barrier is its top over the starting state, so it leaves out the larger climb from any lower structure on the way. Barriers have no measured values. The nearest checks against measurements follow, for r²SCAN+rVV10. The steepest slope of a uniform reversal's energy against its polarisation, on the route where it's least, against the coercive fields along c of (111) HfO2 films with Ce, Y or Zr: 7.7 times as large on 5 values (mark 50%). This missed our marks. Films switch by nuclei and moving walls."], "members": [{"member": "La", "r²SCAN+rVV10": 120.0, "r²SCAN": 130.7, "PBEsol": 123.3, "LDA": 120.7, "HSE06": 148.5}, {"member": "Al", "r²SCAN+rVV10": 122.0, "r²SCAN": 135.2, "PBEsol": 123.6, "LDA": 119.4, "HSE06": 154.0}, {"member": "Y", "r²SCAN+rVV10": 118.8, "r²SCAN": 131.2, "PBEsol": 121.9, "LDA": 118.3, "HSE06": 150.5}, {"member": "Gd", "r²SCAN+rVV10": 117.7, "r²SCAN": 130.0, "PBEsol": 120.6, "LDA": 117.0, "HSE06": 149.5}], "agreement": {"margin": 2.0, "all methods": {"on_each_member's_sign": {"agree": 4, "disagree": 0}, "on_each_pair's_order": {"agree": 1, "disagree": 0, "too_close_to_tell": 5}}, "r²SCAN against r²SCAN+rVV10": {"on_each_member's_sign": {"agree": 4, "disagree": 0}, "on_each_pair's_order": {"agree": 2, "disagree": 0, "too_close_to_tell": 4}, "mean_difference": 12.1, "mean_absolute_difference_as_percent_of_the_mean_size": 10.2, "mean_absolute_difference_in_changes_between_members_as_percent_of_their_mean_size": 53.9}, "PBEsol against r²SCAN+rVV10": {"on_each_member's_sign": {"agree": 4, "disagree": 0}, "on_each_pair's_order": {"agree": 2, "disagree": 0, "too_close_to_tell": 4}, "mean_difference": 2.72, "mean_absolute_difference_as_percent_of_the_mean_size": 2.3, "mean_absolute_difference_in_changes_between_members_as_percent_of_their_mean_size": 37.6}, "LDA against r²SCAN+rVV10": {"on_each_member's_sign": {"agree": 4, "disagree": 0}, "on_each_pair's_order": {"agree": 2, "disagree": 0, "too_close_to_tell": 4}, "mean_difference": -0.775, "mean_absolute_difference_as_percent_of_the_mean_size": 0.9, "mean_absolute_difference_in_changes_between_members_as_percent_of_their_mean_size": 71.6}, "HSE06 against r²SCAN+rVV10": {"on_each_member's_sign": {"agree": 4, "disagree": 0}, "on_each_pair's_order": {"agree": 2, "disagree": 0, "too_close_to_tell": 4}, "mean_difference": 31.0, "mean_absolute_difference_as_percent_of_the_mean_size": 25.9, "mean_absolute_difference_in_changes_between_members_as_percent_of_their_mean_size": 75.2}}}, {"quantity": "the barrier on the lowest free path found, in meV per formula unit", "methods_and_checks": ["DFT, from structures that the learned potential PET-MAD proposed. Each semilocal functional has its own relaxations, and any other method is a single point on those of r²SCAN+rVV10. A barrier is its top over the starting state, so it leaves out the larger climb from any lower structure on the way. On a free path the rows of atoms needn't reverse in step, so its barrier depends on the cell's size. The main method is r²SCAN+rVV10. The other methods have only the saddle that is highest in the main one. Barriers have no measured values. The nearest checks against measurements follow, for r²SCAN+rVV10. The steepest slope of a uniform reversal's energy against its polarisation, on the route where it's least, against the coercive fields along c of (111) HfO2 films with Ce, Y or Zr: 7.7 times as large on 5 values (mark 50%). This missed our marks. Films switch by nuclei and moving walls."], "members": [{"member": "La", "note": "Its own record lists a doubt. On the free path HSE06 has only a point at the r²SCAN+rVV10 top, and is much lower there. Its own top may lie elsewhere on that path and be higher.", "r²SCAN+rVV10": 22.3, "r²SCAN": 18.3, "PBEsol": 20.4, "LDA": 22.7, "HSE06": 15.0}, {"member": "Al", "note": "Not every route had a reversed state to search towards.", "r²SCAN+rVV10": 24.8, "r²SCAN": 23.0, "PBEsol": 25.4, "LDA": 27.3, "HSE06": 22.8}, {"member": "Y", "note": "Its rows are in step at its top.", "r²SCAN+rVV10": 23.1, "r²SCAN": 22.9, "PBEsol": 23.4, "LDA": 20.7, "HSE06": 23.0}, {"member": "Gd", "note": "Its rows are in step at its top.", "r²SCAN+rVV10": 20.6, "r²SCAN": 20.7, "PBEsol": 21.1, "LDA": 18.3, "HSE06": 20.7}], "agreement": {"margin": 2.0, "all methods": {"on_each_member's_sign": {"agree": 4, "disagree": 0}, "on_each_pair's_order": {"agree": 3, "disagree": 1, "too_close_to_tell": 2}}, "r²SCAN against r²SCAN+rVV10": {"on_each_member's_sign": {"agree": 4, "disagree": 0}, "on_each_pair's_order": {"agree": 3, "disagree": 0, "too_close_to_tell": 3}, "mean_difference": -1.48, "mean_absolute_difference_as_percent_of_the_mean_size": 6.7, "mean_absolute_difference_in_changes_between_members_as_percent_of_their_mean_size": 103.7}, "PBEsol against r²SCAN+rVV10": {"on_each_member's_sign": {"agree": 4, "disagree": 0}, "on_each_pair's_order": {"agree": 3, "disagree": 0, "too_close_to_tell": 3}, "mean_difference": -0.125, "mean_absolute_difference_as_percent_of_the_mean_size": 3.6, "mean_absolute_difference_in_changes_between_members_as_percent_of_their_mean_size": 57.5}, "LDA against r²SCAN+rVV10": {"on_each_member's_sign": {"agree": 4, "disagree": 0}, "on_each_pair's_order": {"agree": 3, "disagree": 0, "too_close_to_tell": 3}, "mean_difference": -0.45, "mean_absolute_difference_as_percent_of_the_mean_size": 8.4, "mean_absolute_difference_in_changes_between_members_as_percent_of_their_mean_size": 129.9}, "HSE06 against r²SCAN+rVV10": {"on_each_member's_sign": {"agree": 4, "disagree": 0}, "on_each_pair's_order": {"agree": 3, "disagree": 0, "too_close_to_tell": 3}, "mean_difference": -2.33, "mean_absolute_difference_as_percent_of_the_mean_size": 10.5, "mean_absolute_difference_in_changes_between_members_as_percent_of_their_mean_size": 179.9}}}, {"quantity": "the polarisation that reverses by the tetragonal structure, in μC/cm²", "methods_and_checks": ["DFT, from structures that the learned potential PET-MAD proposed. Each semilocal functional has its own relaxations, and any other method is a single point on those of r²SCAN+rVV10. The nearest checks against measurements follow, for r²SCAN+rVV10. The polarisation by the tetragonal route, against spontaneous ones inferred from Y-doped HfO2 films: 12% off on 3 values (mark 20%). This met our marks. That polarisation, against √3 times the remanent one of (111) HfO2 films with Ce, Y or Zr: 2.1 times as large on 5 values (mark 20%); the changes are 46% off; 2 of 2 go the right way. This missed our marks. A remanent value counts only the part of a film that is polar and switches."], "members": [{"member": "La", "r²SCAN+rVV10": 47.6, "r²SCAN": 45.3, "PBEsol": 48.0, "LDA": 50.0}, {"member": "Al", "note": "No value, as the reversed state relaxed to a structure nearer to the tetragonal phase."}, {"member": "Y", "r²SCAN+rVV10": 42.0, "r²SCAN": 40.6, "PBEsol": 43.6, "LDA": 43.9}, {"member": "Gd", "r²SCAN+rVV10": 41.8, "r²SCAN": 40.4, "PBEsol": 43.3, "LDA": 43.9}], "agreement": {"margin": 0.3, "all methods": {"on_each_member's_sign": {"agree": 3, "disagree": 0}, "on_each_pair's_order": {"agree": 2, "disagree": 0, "too_close_to_tell": 1}}, "r²SCAN against r²SCAN+rVV10": {"on_each_member's_sign": {"agree": 3, "disagree": 0}, "on_each_pair's_order": {"agree": 2, "disagree": 0, "too_close_to_tell": 1}, "mean_difference": -1.7, "mean_absolute_difference_as_percent_of_the_mean_size": 3.9, "mean_absolute_difference_in_changes_between_members_as_percent_of_their_mean_size": 15.5}, "PBEsol against r²SCAN+rVV10": {"on_each_member's_sign": {"agree": 3, "disagree": 0}, "on_each_pair's_order": {"agree": 2, "disagree": 0, "too_close_to_tell": 1}, "mean_difference": 1.17, "mean_absolute_difference_as_percent_of_the_mean_size": 2.7, "mean_absolute_difference_in_changes_between_members_as_percent_of_their_mean_size": 20.7}, "LDA against r²SCAN+rVV10": {"on_each_member's_sign": {"agree": 3, "disagree": 0}, "on_each_pair's_order": {"agree": 2, "disagree": 0, "too_close_to_tell": 1}, "mean_difference": 2.13, "mean_absolute_difference_as_percent_of_the_mean_size": 4.9, "mean_absolute_difference_in_changes_between_members_as_percent_of_their_mean_size": 8.6}}}, {"quantity": "the polarisation that reverses across the cation planes, in μC/cm²", "methods_and_checks": ["DFT, from structures that the learned potential PET-MAD proposed. Each semilocal functional has its own relaxations, and any other method is a single point on those of r²SCAN+rVV10. The nearest checks against measurements follow, for r²SCAN+rVV10. The polarisation by the tetragonal route, against spontaneous ones inferred from Y-doped HfO2 films: 12% off on 3 values (mark 20%). This met our marks. That polarisation, against √3 times the remanent one of (111) HfO2 films with Ce, Y or Zr: 2.1 times as large on 5 values (mark 20%); the changes are 46% off; 2 of 2 go the right way. This missed our marks. A remanent value counts only the part of a film that is polar and switches."], "members": [{"member": "La", "r²SCAN+rVV10": 66.1, "r²SCAN": 67.8, "PBEsol": 66.4, "LDA": 66.2}, {"member": "Al", "r²SCAN+rVV10": 72.5, "r²SCAN": 73.9, "PBEsol": 71.1, "LDA": 71.3}, {"member": "Y", "r²SCAN+rVV10": 68.0, "r²SCAN": 69.2, "PBEsol": 67.5, "LDA": 67.9}, {"member": "Gd", "r²SCAN+rVV10": 68.1, "r²SCAN": 69.2, "PBEsol": 67.6, "LDA": 68.1}], "agreement": {"margin": 0.3, "all methods": {"on_each_member's_sign": {"agree": 4, "disagree": 0}, "on_each_pair's_order": {"agree": 5, "disagree": 0, "too_close_to_tell": 1}}, "r²SCAN against r²SCAN+rVV10": {"on_each_member's_sign": {"agree": 4, "disagree": 0}, "on_each_pair's_order": {"agree": 5, "disagree": 0, "too_close_to_tell": 1}, "mean_difference": 1.35, "mean_absolute_difference_as_percent_of_the_mean_size": 2.0, "mean_absolute_difference_in_changes_between_members_as_percent_of_their_mean_size": 10.4}, "PBEsol against r²SCAN+rVV10": {"on_each_member's_sign": {"agree": 4, "disagree": 0}, "on_each_pair's_order": {"agree": 5, "disagree": 0, "too_close_to_tell": 1}, "mean_difference": -0.525, "mean_absolute_difference_as_percent_of_the_mean_size": 1.0, "mean_absolute_difference_in_changes_between_members_as_percent_of_their_mean_size": 26.4}, "LDA against r²SCAN+rVV10": {"on_each_member's_sign": {"agree": 4, "disagree": 0}, "on_each_pair's_order": {"agree": 5, "disagree": 0, "too_close_to_tell": 1}, "mean_difference": -0.3, "mean_absolute_difference_as_percent_of_the_mean_size": 0.5, "mean_absolute_difference_in_changes_between_members_as_percent_of_their_mean_size": 20.7}}}]}